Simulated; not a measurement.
{"formula": "LaF3", "space_group": "P6_3/mmc", "property": "spin–orbit splittings at the band edges", "method": {"name": "r²SCAN with spin–orbit coupling", "program": "dft", "known_error": "In our tests on 11 semiconductors with no atom heavier than tellurium, r²SCAN's split-off energies were typically 5% under the measured ones (in Carrier and Wei, arXiv:cond-mat/0403409), while its gaps are usually too narrow, and its spin splittings have had only one test against measurement (Sakano et al., arXiv:1205.3005)."}, "notes": ["The bands, and so the gap, were made self-consistent with spin–orbit coupling, with no atom moved.", "The crystal has an inversion, which with time reversal keeps every level twofold, so no band's spins are split.", "The remaining notes are on the crystal's structure and ground state.", "A real form can lie above another if it is made at high pressure or temperature. DFT can also misrank two forms, as r²SCAN puts rutile above anatase, and hcp Co above bcc.", "The gap of a halide in r²SCAN is typically 25 to 35% too narrow, by our tests."], "caution": "The crystal's structure or ground state is in some doubt; see the notes after the results.", "structure": {"cell": {"a": 4.159, "c": 7.341}, "sites": [["La", "2c", "1/3", "2/3", 0.25], ["F", "2b", 0, 0, 0.25], ["F", "4f", "1/3", "2/3", 0.58]], "relaxed_in": "r²SCAN", "starting_structure": "a calculated one from the Open Quantum Materials Database"}, "values": {"r²SCAN_gap_without_the_coupling_eV": 6.76, "r²SCAN_gap_with_the_coupling_eV": 6.67, "valence_top_at": "Γ", "conduction_bottom_at": "K", "valence_spin_splitting_meV": 0, "valence_spin_splitting_coefficient_α_eV_Å": 0, "conduction_spin_splitting_meV": 0, "conduction_spin_splitting_coefficient_α_eV_Å": 0}, "measured": ["Measured on LaF3 (P-3c1): band gap 9.7 eV.", "Measured on LaF3 (P-3c1): band gap 10.0 eV (approximate).", "Measured on LaF3 (P-3c1): band gap 10.0 eV (approximate value)."], "ground_state": {"method": "r²SCAN", "program": "dft", "energy_above_hull_meV_per_atom": 19, "magnetic_order": "none"}, "notes_on_the_results": {"notes": ["Without the coupling, neither edge is a threefold level that lies clear of the other bands, so no split-off energy is given.", "The remaining notes are on the crystal's structure and ground state.", "The crystal's relaxation began in space group Cmcm with 8 atoms in the primitive cell, and ended within 0.03 Å of the higher symmetry of space group P6_3/mmc.", "The crystal lies 19 meV per atom above another structure of this formula, a measured one (COD 9017319) in space group P-3c1."]}, "run_times": {"this_property": ["r²SCAN+SOC single point with band energies (8 atoms, 108 k-points, with a search for the band edges over many further k-points): 7 s on 16 vCPUs (Intel Xeon)."]}}